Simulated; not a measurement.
{"formula": "BaRhIn2", "space_group": "Cmcm", "property": "electric field gradients and quadrupole couplings", "method": {"name": "r²SCAN", "program": "dft", "known_error": "In our tests on 74 crystals, 83 quadrupole couplings of various elements lay typically 10% from the measured ones, and within 25% four times in five, though small ones can be far off."}, "notes": ["The gradients are for atoms at rest. Vzz is the tensor's principal value of largest size. A coupling is the size of eQVzz/h, for the isotope's tabulated quadrupole moment Q (Stone, IAEA, INDC(NDS)-0833, 2021).", "Spin–orbit coupling is left out, which can move the gradients at and beside In. In our tests it moved some heavy elements' by next to nothing, and Bi's in Bi₂Se₃ by over half."], "caution": "Some of these results are doubtful; see the notes after them.", "structure": {"cell": {"a": 4.532, "b": 11.576, "c": 7.99}, "sites": [["Ba", "4c", 0, 0.0486, 0.25], ["Rh", "4c", 0, 0.7856, 0.25], ["In", "8f", 0, 0.3316, 0.0556]], "relaxed_in": "r²SCAN", "starting_structure": "a calculated one from the Materials Project"}, "values": {"sites": {"Ba": {"Vzz_1e21_V_per_m2": 8.19, "asymmetry": 0.49, "isotope": "137Ba", "quadrupole_coupling_size_MHz": 46.8, "highest_NQR_line_MHz": 24.3}, "Rh": {"Vzz_1e21_V_per_m2": 7.9, "asymmetry": 0.06}, "In": {"Vzz_1e21_V_per_m2": 10.2, "asymmetry": 0.05, "Vzz_axis": "at 72° to its shortest bond (to Rh)", "isotope": "115In", "quadrupole_coupling_size_MHz": 190, "highest_NQR_line_MHz": 31.7}}}, "ground_state": {"method": "r²SCAN", "program": "dft", "energy_above_hull_meV_per_atom": 0, "magnetic_order": "none"}, "notes_on_the_results": {"notes": ["By Löwdin's projections, In's p orbital along the axis of Vzz holds 0.65 electrons, and the two across it 0.69 each on average. These counts move charge from anions to cations, so they compare only between sites with like neighbours, and to about 0.03 electron. So small an imbalance says little about the gradient.", "At Ba and Rh, a coarser mesh of k-points may change the gradient by up to a quarter, or by 0.04 × 10²¹ V/m² where it is small."]}, "run_times": {"this_property": ["r²SCAN single point with electric field gradients, 2 runs (8 atoms): 6 s (864 k-points) and 17 s (1,944 k-points) on 16 vCPUs (AMD EPYC).", "r²SCAN single point (8 atoms, 480 k-points): 37 s on 4 vCPUs (Intel Xeon).", "Together these used 8.6 vCPU-minutes."]}}